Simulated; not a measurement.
{"material": "amorphous SiO₂/largely crystalline HfO₂ with an oxide layer of 75% Be and 25% Ti", "family": "dipole layers between amorphous silica and largely crystalline hafnia", "design": {"dopant": "Ti", "codopant": "Be", "share": 75}, "added_cations_1e14_per_cm2": {"Be": 5.44, "Ti": 1.81}, "method": "Learned potentials made this structure. NEP89 quenched the two films, and PET-MAD relaxed them, and then, with every mass set to 25 u, melted the middle of the stack at 5000 K, held it at 3200 K for 4.5 ps, cooled it to 1400 K in 9 ps and then to 100 K, and relaxed it. r²SCAN at 500 eV (PAW, Γ point, dipole correction) then relaxed it for up to 12 steps, towards 0.12 eV/Å. Atoms tagged 0 stayed where the potentials put them, and those tagged 2 moved as one body. The undoped stacks' and crystalline oxides' values were calculated beforehand in the DFT code, with the same PAW files. A threshold shift is the vacuum step of a blank, which is the same stack with a layer of HfO₂, less this stack's.", "check_against_measurements": "This method missed its check: for six elements, differences between mean shifts were 0.32 V off, where 0.25 was allowed and predicting no change gives 0.44. That supports a large change's direction, and not its size. The other quantities are unchecked. No measured shift was compared for Be. Measured with Ti alone, in other stacks: about +0.25 V for 1 nm of its oxide (Maeng et al., Applied Physics Letters 96, 082905, 2010).", "limits": "There is no silicon channel, gate metal or fixed charge, and the layer was put at the interface by hand. The potentials have no explicit long-range electrostatics. PET-MAD's energies favour large dipoles more than r²SCAN's do, so it probably exaggerates differences between layers. The slab's free faces can set its gap. The melt's height is fixed by an assumed volume for each oxide, which the added thickness mostly repeats.", "note": "This is one small glass. Its step scatters from glass to glass by 0.6 to 1.2 V, depending on the layer, so only the mean of many is a prediction. A state's shares are as the DFT code divides it among the atoms, and another division would give other shares.", "zero_of_the_shifts": "The blank only adds HfO₂ to HfO₂, which should shift nothing, yet its vacuum step lies 0.26 ± 0.05 V from that of the stack with no layer, for an unknown cause. So the zero of these shifts is unsure by about that much, and those from the blank were mostly more negative than the measured ones.", "threshold_shift_of_all_cells_V": {"mean": 0.125, "standard_error": 0.074, "cells": 128, "mean_from_the_stack_with_no_layer": 0.389}, "r2SCAN": {"vacuum_step_hafnia_less_silica_eV": -1.867, "slab_gap_eV": 3.431, "highest_filled_state_shares": {"O": 0.95, "Si": 0.02, "Hf": 0.01, "Be": 0.01, "Ti": 0.01}, "lowest_empty_state_shares": {"O": 0.19, "Si": 0.0, "Hf": 0.03, "Be": 0.02, "Ti": 0.76}, "threshold_shift_V": 0.026, "largest_force_left_eV_per_angstrom": 0.126, "dopants": {"Be": {"effective_coordination_number": 3.2, "oxygen_bond_angstrom": 1.58, "share_of_its_oxygens_on_Si": 0.21, "share_of_its_oxygens_on_Hf": 0.74}, "Ti": {"effective_coordination_number": 3.98, "oxygen_bond_angstrom": 1.843, "share_of_its_oxygens_on_Si": 0.22, "share_of_its_oxygens_on_Hf": 0.56}}, "Si_O_Si_bridges": 44, "oxygens_on_one_Si": 8, "O_O_bonds": 0}, "structure_from_the_learned_potentials": {"cell_angstrom": [10.5, 10.5, 28.0], "elements": "O Si O Si O O Si Si O Si O Si O O O O Si O O O O Si Si O O O Si O O O O O Si O O O O Si O O O O Si O O Si Si Si O O O Si O O Si O O O O O O Si Si O O O O O Si Si Si Si O Hf O O Hf O O O Hf Hf O O O Hf O Hf O Hf O O Hf O O O O Hf O O O O O Hf Hf O O Hf Hf O O Hf Hf O Hf O O Hf O O O O O O O O Hf O Hf O Hf O O O O O O Hf O O O Hf Hf Hf O Be Be Ti Be Ti O Be Be O Be O O O O O O O", "tags": "001110000111110001010111100110010101011101101011111100110110000000000011112222222112121111212222121111112121222222222121111222211122121211112111111111111111111111", "positions_angstrom": [[10.264, 2.8, 5.506], [2.263, 7.018, 7.05], [5.815, 8.19, 11.9], [6.591, 9.56, 12.292], [3.556, 7.298, 10.936], [3.798, 2.827, 8.295], [10.419, 5.594, 7.546], [8.931, 3.667, 6.015], [3.517, 6.931, 6.047], [6.011, 6.576, 11.651], [5.11, 1.905, 10.118], [4.036, 3.138, 9.814], [0.409, 3.142, 11.621], [3.973, 9.938, 10.488], [2.628, 7.058, 8.631], [5.298, 7.05, 7.871], [6.586, 6.3, 8.463], [9.672, 10.338, 17.12], [7.691, 7.498, 8.528], [9.101, 6.329, 10.69], [1.378, 5.684, 6.867], [9.126, 0.08, 13.384], [1.371, 9.092, 13.851], [9.072, 2.357, 9.905], [0.22, 0.585, 10.776], [4.754, 1.205, 6.354], [3.985, 2.627, 6.691], [6.528, 10.436, 10.916], [2.69, 9.116, 12.847], [5.816, 10.239, 8.324], [1.142, 0.468, 6.136], [7.332, 6.366, 12.533], [9.658, 3.0, 8.576], [5.913, 10.289, 13.575], [2.437, 2.69, 6.142], [2.444, 4.143, 12.972], [10.167, 6.987, 8.322], [8.646, 5.54, 12.102], [4.074, 4.819, 9.753], [2.902, 5.6, 17.058], [7.506, 3.908, 5.228], [1.49, 8.781, 10.714], [5.31, 0.258, 9.905], [3.308, 9.922, 7.446], [8.972, 1.532, 12.478], [5.055, 7.336, 6.284], [0.398, 9.69, 9.98], [9.073, 7.398, 9.454], [6.285, 6.098, 10.088], [8.261, 3.988, 11.92], [9.486, 8.893, 9.931], [1.821, 3.903, 11.509], [1.452, 8.335, 6.542], [1.031, 9.946, 8.543], [3.02, 6.106, 9.944], [2.786, 2.824, 10.766], [5.306, 8.948, 6.06], [1.77, 5.314, 10.664], [9.575, 5.676, 13.41], [5.923, 6.235, 5.418], [10.247, 4.506, 8.728], [1.723, 9.815, 7.121], [6.281, 4.722, 5.99], [6.855, 5.044, 7.479], [4.933, 3.802, 6.062], [8.547, 2.899, 7.398], [9.44, 5.187, 6.325], [0.447, 2.175, 7.991], [0.943, 2.064, 6.421], [4.836, 10.209, 7.019], [3.014, 8.824, 11.255], [9.947, 1.932, 11.194], [6.051, 2.748, 16.935], [9.885, 6.572, 15.147], [0.804, 6.409, 22.708], [0.799, 8.851, 22.77], [9.554, 2.463, 22.347], [2.55, 6.458, 20.749], [4.3, 6.408, 22.707], [2.551, 1.21, 20.765], [2.55, 7.704, 22.338], [4.374, 4.191, 17.351], [0.614, 2.593, 18.387], [9.55, 9.183, 20.956], [8.446, 7.924, 15.786], [6.053, 2.463, 22.347], [4.489, 10.454, 19.053], [6.041, 1.334, 18.552], [8.184, 9.471, 12.675], [1.132, 9.242, 17.536], [6.048, 6.462, 20.749], [9.101, 2.456, 16.821], [0.803, 5.045, 21.231], [2.551, 3.928, 20.95], [7.802, 8.851, 22.772], [0.801, 3.607, 22.766], [7.759, 10.496, 19.025], [9.551, 7.706, 22.34], [0.479, 1.934, 15.417], [5.722, 8.352, 17.809], [7.864, 5.251, 19.108], [3.915, 1.236, 15.154], [0.814, 5.304, 19.096], [9.762, 6.524, 18.536], [4.301, 10.297, 21.248], [2.494, 0.342, 17.23], [9.554, 6.458, 20.753], [7.769, 9.18, 17.143], [7.802, 10.299, 21.25], [6.053, 3.933, 20.952], [7.802, 1.165, 22.724], [2.552, 2.46, 22.348], [0.801, 10.297, 21.248], [9.555, 3.929, 20.948], [7.804, 5.045, 21.229], [0.804, 1.164, 22.724], [4.299, 8.849, 22.768], [7.73, 3.933, 17.472], [4.302, 1.163, 22.723], [1.898, 9.6, 15.322], [0.468, 7.316, 16.864], [0.719, 7.951, 19.115], [0.809, 0.138, 19.129], [6.052, 9.187, 20.96], [7.805, 3.608, 22.762], [6.052, 1.214, 20.765], [6.05, 7.705, 22.338], [8.083, 7.739, 18.549], [9.463, 1.293, 18.645], [0.182, 10.152, 13.381], [4.301, 5.044, 21.231], [2.55, 9.183, 20.957], [9.208, 5.243, 16.888], [9.552, 1.21, 20.767], [4.229, 3.901, 15.216], [7.799, 6.41, 22.702], [3.061, 6.331, 14.597], [2.418, 1.676, 18.642], [0.875, 4.893, 15.536], [7.743, 2.542, 18.947], [4.3, 3.606, 22.764], [6.022, 1.195, 14.941], [6.27, 6.64, 18.675], [2.371, 6.618, 18.694], [8.561, 0.531, 14.835], [4.406, 9.124, 18.214], [2.826, 0.256, 15.725], [0.562, 3.313, 16.487], [9.584, 1.205, 15.832], [3.823, 5.052, 13.732], [3.029, 8.408, 18.001], [2.169, 5.75, 15.708], [3.372, 2.634, 15.484], [6.444, 0.23, 16.748], [7.86, 2.871, 12.835], [2.56, 2.952, 16.814], [6.135, 5.303, 17.174], [4.93, 5.623, 12.413], [4.266, 2.646, 18.753], [0.623, 7.711, 14.108], [6.85, 2.585, 13.916], [4.34, 5.577, 19.077]]}, "structure_after_r2SCAN": {"cell_angstrom": [10.5, 10.5, 28.0], "elements": "O Si O Si O O Si Si O Si O Si O O O O Si O O O O Si Si O O O Si O O O O O Si O O O O Si O O O O Si O O Si Si Si O O O Si O O Si O O O O O O Si Si O O O O O Si Si Si Si O Hf O O Hf O O O Hf Hf O O O Hf O Hf O Hf O O Hf O O O O Hf O O O O O Hf Hf O O Hf Hf O O Hf Hf O Hf O O Hf O O O O O O O O Hf O Hf O Hf O O O O O O Hf O O O Hf Hf Hf O Be Be Ti Be Ti O Be Be O Be O O O O O O O", "tags": "001110000111110001010111100110010101011101101011111100110110000000000011112222222112121111212222121111112121222222222121111222211122121211112111111111111111111111", "positions_angstrom": [[10.264, 2.8, 5.506], [2.263, 7.018, 7.05], [6.181, 8.212, 11.796], [6.9, 9.608, 12.191], [3.772, 7.41, 10.79], [3.798, 2.827, 8.295], [10.419, 5.594, 7.546], [8.931, 3.667, 6.015], [3.517, 6.931, 6.047], [6.186, 6.582, 11.627], [5.333, 2.002, 10.008], [4.218, 3.21, 9.76], [0.666, 3.159, 11.506], [4.12, 10.06, 10.425], [2.628, 7.058, 8.631], [5.298, 7.05, 7.871], [6.586, 6.3, 8.463], [10.265, 10.472, 16.949], [7.691, 7.498, 8.528], [9.152, 6.416, 10.696], [1.378, 5.684, 6.867], [9.445, 0.128, 13.308], [1.712, 9.184, 13.706], [9.162, 2.325, 9.922], [0.381, 0.596, 10.756], [4.754, 1.205, 6.354], [3.985, 2.627, 6.691], [6.706, 10.521, 10.857], [3.016, 9.238, 12.722], [5.816, 10.239, 8.324], [1.142, 0.468, 6.136], [7.42, 6.204, 12.582], [9.658, 3.0, 8.576], [6.282, 10.292, 13.524], [2.437, 2.69, 6.142], [2.584, 4.21, 13.048], [10.167, 6.987, 8.322], [8.808, 5.564, 12.076], [4.218, 4.889, 9.618], [3.423, 5.612, 16.946], [7.506, 3.908, 5.228], [1.628, 8.815, 10.707], [5.466, 0.348, 9.863], [3.308, 9.922, 7.446], [9.262, 1.598, 12.47], [5.055, 7.336, 6.284], [0.48, 9.68, 9.994], [9.088, 7.44, 9.434], [6.405, 6.049, 10.086], [8.581, 4.001, 11.842], [9.554, 8.912, 9.936], [2.058, 3.962, 11.552], [1.452, 8.335, 6.542], [1.031, 9.946, 8.543], [3.172, 6.16, 9.905], [3.106, 2.931, 10.868], [5.306, 8.948, 6.06], [1.986, 5.374, 10.721], [9.79, 5.758, 13.342], [5.923, 6.235, 5.418], [10.247, 4.506, 8.728], [1.723, 9.815, 7.121], [6.281, 4.722, 5.99], [6.855, 5.044, 7.479], [4.933, 3.802, 6.062], [8.547, 2.899, 7.398], [9.44, 5.187, 6.325], [0.447, 2.175, 7.991], [0.943, 2.064, 6.421], [4.836, 10.209, 7.019], [3.193, 8.908, 11.129], [10.166, 1.974, 11.134], [6.624, 2.85, 16.751], [10.356, 6.629, 14.99], [1.42, 6.534, 22.52], [1.414, 8.976, 22.582], [10.169, 2.588, 22.159], [3.165, 6.584, 20.562], [4.915, 6.533, 22.519], [3.166, 1.336, 20.578], [3.165, 7.83, 22.151], [4.948, 4.305, 17.162], [1.232, 2.676, 18.218], [10.166, 9.308, 20.768], [9.111, 8.079, 15.711], [6.668, 2.588, 22.159], [5.048, 10.581, 18.873], [6.622, 1.47, 18.386], [8.507, 9.547, 12.553], [1.74, 9.344, 17.289], [6.663, 6.588, 20.561], [9.718, 2.582, 16.629], [1.418, 5.171, 21.043], [3.166, 4.054, 20.762], [8.417, 8.976, 22.584], [1.417, 3.733, 22.578], [8.374, 10.613, 18.848], [10.166, 7.832, 22.152], [1.056, 1.866, 15.227], [6.296, 8.462, 17.663], [8.451, 5.348, 18.932], [4.357, 1.346, 14.922], [1.381, 5.424, 18.937], [10.316, 6.609, 18.362], [4.916, 10.423, 21.06], [3.101, 0.407, 17.013], [10.169, 6.584, 20.565], [8.327, 9.325, 17.029], [8.418, 10.424, 21.062], [6.668, 4.059, 20.764], [8.418, 1.291, 22.536], [3.167, 2.586, 22.16], [1.416, 10.423, 21.06], [10.17, 4.054, 20.76], [8.42, 5.17, 21.041], [1.42, 1.289, 22.536], [4.915, 8.974, 22.58], [8.302, 4.042, 17.266], [4.918, 1.288, 22.535], [2.293, 9.696, 15.157], [1.344, 7.205, 16.591], [1.218, 8.068, 18.815], [1.438, 0.23, 18.934], [6.668, 9.312, 20.772], [8.42, 3.733, 22.574], [6.667, 1.34, 20.578], [6.666, 7.83, 22.151], [8.66, 7.855, 18.394], [10.081, 1.424, 18.469], [0.503, 10.229, 13.299], [4.916, 5.17, 21.043], [3.166, 9.309, 20.769], [9.648, 5.478, 16.714], [10.167, 1.335, 20.579], [4.712, 4.051, 15.052], [8.415, 6.536, 22.514], [3.318, 6.521, 14.603], [3.044, 1.73, 18.448], [1.319, 4.89, 15.45], [8.349, 2.658, 18.748], [4.916, 3.731, 22.576], [6.449, 1.237, 14.836], [6.854, 6.741, 18.488], [2.939, 6.727, 18.501], [8.949, 0.571, 14.79], [4.982, 9.256, 18.012], [3.25, 0.389, 15.478], [1.193, 3.272, 16.282], [10.125, 1.234, 15.685], [3.975, 5.21, 13.72], [3.615, 8.52, 17.841], [2.408, 6.066, 15.815], [3.905, 2.757, 15.279], [6.922, 0.315, 16.653], [8.201, 2.892, 12.758], [3.143, 2.984, 16.64], [6.704, 5.408, 16.987], [4.976, 5.762, 12.321], [4.858, 2.76, 18.578], [0.997, 7.782, 13.881], [7.209, 2.648, 13.838], [4.948, 5.702, 18.894]]}, "run_times": ["melt and quench of 2 cells with the learned potential PET-MAD, 64 runs (162 atoms): 3,351 to 7,059 s each on 4 vCPUs (AMD EPYC).", "r²SCAN relaxation, 128 runs (162 atoms): 124 to 1,234 s each on 16 vCPUs (AMD EPYC, Intel Xeon).", "HSE06 single point, 4 runs (162 atoms): 381 to 1,154 s each on 16 vCPUs (AMD EPYC, Intel Xeon)."]}